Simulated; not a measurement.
{"subject": "Diffusion of one S adatom on Mg(0001)", "series": ["Adatoms on Mg(0001), in which the adatom changes", "S adatoms on metals' close-packed faces, in which the substrate's metal changes"], "substrate": "The cell has Mg₆₄ and one adatom, in 12.71 × 12.71 Å at 60°, and is 23.2 Å high. It was cut from the hcp crystal (a = 3.177 Å in r²SCAN+rVV10, and r²SCAN+rVV10's c/a of 1.618), with close-packed rows along x, and its lowest 32 atoms are held. The clean slab was relaxed in each semilocal method, also from one random shake, which found nothing lower by over 0.02 eV. No other reconstruction was tried, whatever the real face does.", "method": {"r²SCAN+rVV10": "Plane-wave PAW in the DFT code, with a cutoff of 450 eV (the middle of a smooth one), 3 × 3 k-points centred on Γ, Gaussian smearing of 0.15 eV extrapolated to zero, and a dipole correction. Sites and saddles were run without spin, unless a test of each found a lower magnetic state. Each site and saddle is converged to 0.03 eV/Å on DFT's own forces, and each saddle's DFT curvature along its path is negative or nearly zero, unless a doubt says otherwise. Forces had an SCF tolerance of 1e-6 eV an atom, which is looser than the default. Each energy had the default, and the program's search for lower electronic states.", "PBEsol": "Converged in the same way at its own lattice constant (-0.0%), with a cutoff of 420 eV. Its points began at r²SCAN+rVV10's, and it had no search of its own for other sites or paths.", "RPBE": "Converged in the same way at its own lattice constant (+1.7%), with a cutoff of 420 eV. Its points began at r²SCAN+rVV10's, and it had no search of its own for other sites or paths.", "search": "The learned potential PET-MAD-S v1.6.0, corrected to this case's 9 r²SCAN+rVV10 points, proposed the structures. From 6 unlike places it found 2 sites and traced 2 paths between sites. Exchange with the surface's atoms isn't covered. Every energy here is DFT's, but which sites a saddle joins, and the stability of each point in other directions, rest on that corrected potential.", "left_out": "The energies have no zero-point or thermal part, and no spin–orbit coupling. The cell is neutral, and the surface has no defects but those named."}, "known_errors": ["Against 87 measured barriers on flat faces, mostly of metals, r²SCAN+rVV10's median error is 26% (0.08 eV), more often too high than too low, which misses our mark of 20%. Between cases that share an adatom or a substrate and differ by over 0.1 eV, it has the right order in 169 of 186 pairs, with a mean error of 47% of the mean difference. The measurements have errors too, and those of different laboratories sometimes differ severalfold. On the 67 that all three have, the median errors are 25% in r²SCAN+rVV10, 26% in PBEsol and 19% in RPBE.", "Against 26 measured adsorption energies of metal atoms, nearly all on metals, r²SCAN+rVV10's median error is 26% (0.53 eV; always guessing the measured median gives 15%), and it binds too strongly in 21. That misses our mark of 10%.", "A harder search from other starts, begun on another potential, was made for 24 random cases of this sort. It changed none of 31 barriers by over 0.03 eV, and 2 more had a value in only one of the searches. Rearranged structures are only met by chance, and it met one over 0.1 eV below the usual search's lowest in 1 of those cases. In one its lowest site was 1.6 eV (20%) higher.", "In 15 random cases on flat metals, two more layers with a finer k-mesh and more vacuum changed barriers by a mean of 0.01 eV (2% of their mean size) and at most 0.03 eV, and adsorption energies by a mean of 0.04 eV (1% or less of their mean size) and at most 0.14 eV. In 1 case the larger cell gave no barrier. In one more the two cells' lowest sites were unlike structures, 2.8 eV apart.", "In 11 random cases on flat metals, a wider cell changed barriers by a mean of 0.01 eV (3% of their mean size) and at most 0.07 eV, and adsorption energies by a mean of 0.04 eV (1% of their mean size) and at most 0.11 eV. In one more the two cells' lowest sites were unlike structures, 1.1 eV apart."], "meanings": "An adsorption energy is from the clean slab and the free atom, and is negative where the atom binds. A barrier for hopping is the highest saddle on the lowest route that was found from the adatom's lowest site to a copy of it, less that site's energy. A structure counts as rearranged, and not as a site, if an atom of the slab has left its place, or if the adatom lies over 2 Å below where it would touch the slab from above (by covalent radii).", "energies_eV": {"barrier for hopping, in the easiest direction": {"r²SCAN+rVV10": 0.281, "PBEsol": 0.249, "RPBE": 0.278}, "adsorption energy": {"r²SCAN+rVV10": -5.397, "PBEsol": -5.516, "RPBE": -4.926}}, "agreement_between_methods": ["The barrier for hopping spans 0.032 eV among these 3 methods, or 12% of their mean size.", "The adsorption energy spans 0.590 eV among these 3 methods, or 11% of their mean size.", "They agree on the sign of each energy that more than one of them gives."], "rates_per_second": {"about": "At 25, 100, 250 and 400 °C, for crossing one copy of that saddle from the site that its barrier counts from, by transition-state theory with no tunnelling or recrossing. Every method takes r²SCAN+rVV10's prefactors, which treat the adatom alone, on a held slab, as a quantum harmonic oscillator. The prefactors haven't been checked against measurements, and an error of 0.1 eV in a barrier changes a rate 49-fold at 25 °C and 5.6-fold at 400 °C.", "hopping, in the easiest direction": {"prefactor": "5.7e12, 5.6e12, 5.5e12, 5.5e12 (from vibrations of 6.2, 6.2 and 7.5 THz at the site, and 7.2 and 7.4 THz across the saddle)", "r²SCAN+rVV10": "1.0e8, 9.0e8, 1.1e10, 4.3e10", "PBEsol": "3.5e8, 2.4e9, 2.2e10, 7.5e10", "RPBE": "1.1e8, 9.8e8, 1.2e10, 4.6e10", "fastest_over_slowest": "3.5, 2.7, 2, 1.7"}}, "routes_in_r²SCAN+rVV10": {"barrier for hopping, in the easiest direction": "Routes of this height span the whole plane. On the corrected potential one of them has 2 moves, of 1.8 and 1.8 Å, and advances by (1.6, -2.8) Å."}, "sites_and_saddles_in_r²SCAN+rVV10": {"lowest site": {"place": "an hcp hollow (above an atom of the second layer)", "nearest_neighbours_A": "3 Mg at 2.40", "height_over_the_clean_slab's_outermost_atom_A": 1.5, "most_displaced_atom_of_the_slab": "Mg, by 0.12 Å", "adatom's_Hirshfeld_moment_muB": 0.0, "change_in_the_work_function_eV": 0.21, "atoms_around_the_adatom_A": "S 0.00 0.00 0.00; Mg 0.00 1.92 -1.45; Mg 1.66 -0.96 -1.45; Mg -1.66 -0.96 -1.45; Mg 3.25 1.88 -1.57; Mg 0.00 -3.75 -1.57; Mg -3.25 1.88 -1.57; Mg 0.00 0.00 -4.17"}, "saddle of the hop": {"energy_over_the_lowest_site_eV": 0.281, "place": "a bridge", "nearest_neighbours_A": "1 Mg at 2.38, 1 Mg at 2.39, 1 Mg at 2.61", "height_over_the_clean_slab's_outermost_atom_A": 1.42, "most_displaced_atom_of_the_slab": "Mg, by 0.34 Å", "adatom's_Hirshfeld_moment_muB": 0.0, "change_in_the_work_function_eV": 0.15, "adatom's_rough_share_of_the_motion_along_the_path": 0.67, "atoms_around_the_adatom_A": "S 0.00 0.00 0.00; Mg 1.08 1.48 -1.53; Mg -0.74 -1.68 -1.53; Mg -2.01 1.16 -1.20; Mg 2.43 -1.40 -1.32; Mg 0.92 -0.53 -4.10"}, "other site 1": {"energy_over_the_lowest_site_eV": 0.15, "place": "an fcc hollow (above no atom of the second layer)", "nearest_neighbours_A": "3 Mg at 2.41", "height_over_the_clean_slab's_outermost_atom_A": 1.59, "most_displaced_atom_of_the_slab": "Mg, by 0.14 Å", "adatom's_Hirshfeld_moment_muB": 0.0, "change_in_the_work_function_eV": 0.23, "atoms_around_the_adatom_A": "S 0.00 0.00 0.00; Mg -1.63 0.94 -1.50; Mg 0.00 -1.88 -1.50; Mg 1.63 0.94 -1.51; Mg 3.26 -1.88 -1.69; Mg 0.00 3.76 -1.70; Mg -3.26 -1.88 -1.69"}}, "clean_surface": {"work_function_eV": {"r²SCAN+rVV10": 3.96, "PBEsol": 3.86, "RPBE": 3.73}}, "free_atom": {"moment_muB": {"r²SCAN+rVV10": 2.0, "PBEsol": 2.0, "RPBE": 2.0}}, "run_times": ["r²SCAN+rVV10 relaxation of a bulk metal in the DFT code (2 atoms): 15 s on 8 vCPUs (AMD EPYC).", "r²SCAN+rVV10 relaxation of a clean slab (64 atoms): 142 s on 16 vCPUs (AMD EPYC).", "search for sites and paths on the learned potential PET-MAD-S v1.6.0 (65 atoms): 50 s on 8 vCPUs (Intel Xeon).", "r²SCAN+rVV10 single points that steer the search in the DFT code, 2 runs (65 atoms): 12 to 21 s each on one H100.", "search for sites and paths on the learned potential PET-MAD-S v1.6.0, corrected to the DFT points so far, 3 runs (65 atoms): 68 to 121 s each on 8 vCPUs (Intel Xeon).", "r²SCAN+rVV10 points that settle a minimum, and its search for lower states, in the DFT code, 2 runs (65 atoms): 32 to 38 s each on one H100.", "r²SCAN+rVV10 points that settle a saddle, and its search for lower states, in the DFT code (65 atoms): 40 s on one H100.", "r²SCAN+rVV10 single point of a clean slab, with the search for lower states, in the DFT code (64 atoms): 157 s on 16 vCPUs (AMD EPYC).", "r²SCAN+rVV10 states of a free atom in the DFT code (1 atoms): 236 s on 8 vCPUs (AMD EPYC).", "r²SCAN+rVV10 single points for the adatom's vibrations in the DFT code, 2 runs (65 atoms): 17 to 40 s each on one H100.", "PBEsol relaxation of a bulk metal in the DFT code (2 atoms): 7 s on 8 vCPUs (AMD EPYC).", "PBEsol relaxation of a clean slab, 2 runs (64 atoms): 26 to 138 s each on 16 vCPUs (AMD EPYC, Intel Xeon).", "PBEsol single point of a clean slab, with the search for lower states, in the DFT code (64 atoms): 162 s on 16 vCPUs (Intel Xeon).", "PBEsol states of a free atom in the DFT code (1 atoms): 37 s on 8 vCPUs (AMD EPYC).", "PBEsol points that settle a minimum, and its search for lower states, in the DFT code, 2 runs (65 atoms): 27 to 28 s each on one H100.", "PBEsol points that settle a saddle, and its search for lower states, in the DFT code (65 atoms): 26 s on one H100.", "RPBE relaxation of a bulk metal in the DFT code (2 atoms): 7 s on 8 vCPUs (AMD EPYC).", "RPBE relaxation of a clean slab, 2 runs (64 atoms): 17 to 274 s each on 16 vCPUs (AMD EPYC, Intel Xeon).", "RPBE single point of a clean slab, with the search for lower states, in the DFT code (64 atoms): 136 s on 16 vCPUs (AMD EPYC).", "RPBE states of a free atom in the DFT code (1 atoms): 31 s on 8 vCPUs (AMD EPYC).", "RPBE points that settle a minimum, and its search for lower states, in the DFT code, 2 runs (65 atoms): 23 to 25 s each on one H100.", "RPBE points that settle a saddle, and its search for lower states, in the DFT code (65 atoms): 30 s on one H100."]}